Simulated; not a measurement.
{"formula": "Co4RhPt3", "space_group": "C2/m", "property": "magnetic ground state among collinear orders", "method": {"name": "r²SCAN", "program": "dft", "known_error": "On metals of V to Ni other than oxides and halides in our tests, it told rightly whether a magnet has a net moment or is an antiferromagnet in 82 of 96, made strong magnets' net moments 14% too large on average, and gave moments to 13 of 22 that have no magnetic order. Its competing phases and elements may have used any of our builds. Put on one zero, their energies agreed within 0.13 meV per atom in nine of ten, but about one magnetic run in fifty ended in another state."}, "notes": ["The moments are spins alone, and a site's is that within a sphere whose radius is about 0.4 of its atom's shortest bond.", "A label such as Co1 counts that element's sites, in the structure's order.", "The values with spin–orbit coupling rest on a further run, with no atom moved and the spins started along c. All the others leave it out.", "Moments that are too large can reverse the polarisation's sign, as they do in iron.", "r²SCAN puts the magnetic metals Cr, Fe and Co too low in energy beside many of their compounds, so one that has been made can seem unstable, most of all where that element is among its competing phases.", "In our tests r²SCAN made most magnetic metals' net moments too large, a few by over half. A weak moment can be several times too large, and even a large one may not be real."], "caution": "Some of these results are doubtful; see the notes after them.", "values": {"magnetic_order": "ferromagnetic", "kind_of_order_is_decided_in_this_method": true, "net_moment_μB_per_formula_unit": 9.67, "magnetisation_T": 1.07, "site_moments_μB": {"Co1": 2.12, "Co2": 2.16, "Rh": 0.61, "Pt1": 0.24, "Pt2": 0.41}, "spin_polarisation_at_fermi_level_percent": -47, "with_spin_orbit": {"sizes_of_spin_moments_μB": {"Co": 2.13, "Rh": 0.66, "Pt": {"from": 0.26, "to": 0.4}}, "net_spin_moment_μB_per_formula_unit": 9.7}, "without_it_on_the_same_k_points": {"sizes_of_spin_moments_μB": {"Co": 2.14, "Rh": 0.66, "Pt": {"from": 0.27, "to": 0.41}}, "net_spin_moment_μB_per_formula_unit": 9.75}, "list_of_orders": [{"order": "parallel spins", "energy_meV_per_magnetic_atom": 0}, {"order": "spins opposed in none of the Co1–Co1 pairs at 2.40 Å, none at 2.94 Å and all of the Co2–Co2 pairs at 4.72 Å", "energy_meV_per_magnetic_atom": 19.4}, {"order": "spins opposed in none of the Co1–Co1 pairs at 2.40 Å, all at 2.94 Å and all of the Co2–Co2 pairs at 4.72 Å", "energy_meV_per_magnetic_atom": 65}, {"order": "spins opposed in all of the Co1–Co1 pairs at 2.40 Å, all at 2.94 Å and none of the Co2–Co2 pairs at 4.72 Å", "energy_meV_per_magnetic_atom": 237}]}, "structure": {"cell": {"a": 17.596, "b": 2.685, "c": 4.607, "beta": 104.69}, "sites": [["Co", "4i", 0.2471, 0, 0.2813], ["Co", "4i", 0.369, 0, 0.7056], ["Rh", "2a", 0, 0, 0], ["Pt", "2d", 0, 0.5, 0.5], ["Pt", "4i", 0.1342, 0, 0.7983]], "relaxed_in": "r²SCAN", "starting_structure": "a calculated one from the Alexandria database"}, "ground_state": {"method": "r²SCAN", "program": "dft", "energy_above_hull_meV_per_atom": 63}, "notes_on_the_results": {"notes": ["By their coarse meshes of k-points, the list's energies can be several meV off.", "The polarisation is averaged over about 0.1 eV, and is negative since it favours the minority spin.", "This is the lowest state found from 26 collinear starts. The list's distances and energies, per Co, are from rougher runs with fewer k-points, on the structure relaxed from parallel spins. With the two compared states relaxed and with the full k-points, the best other state lies 17.3 meV per Co higher. The list leaves out further states, from +75 up."]}}